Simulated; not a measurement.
{"formula": "HfTi7N8", "space_group": "Fm-3m", "property": "dilute substitutional solute", "of": {"solute": "Au"}, "method": {"name": "r²SCAN supercell, relaxed in a fixed cell and corrected for its strain", "program": "dft", "known_error": "In pure non-magnetic metals, plain r²SCAN missed 22 measured heats of solution by 0.13 eV on average and up to 0.5, 32 changes of volume by 0.6 Å³ and up to 3.8, with transition metals' the worst, and 18 bindings with a vacancy by 0.07 eV and up to 0.2, and all three heats at saturation were 0.3 to 0.7 eV too high; no compound was checked."}, "notes": ["One atom of Au took the place of one of N or Ti or Hf in a supercell of 96 atoms that repeats every 10.5 Å, and the atoms were relaxed in the fixed cell. Each of five unlike sites was calculated.", "No site between the atoms was calculated. Each relaxation kept its starting symmetry, so a lower form with less would have been missed. Zero-point motion and the entropy of vibrations are left out.", "An element's sites are numbered in the order in which the structure lists them.", "The values leave out spin–orbit coupling."], "caution": "Some of these results are doubtful; see the notes after them.", "values": {"replaces": "N", "site": ["N", "8c", 0.25, 0.25, 0.25], "heat_of_solution_from_its_element_eV": 4.19, "chemical_potential_of_the_replaced_atom_for_that_heat_from_its_element_eV": -2.92, "heat_of_solution_at_saturation_eV": 4.62, "change_of_volume_Å3_per_solute_atom": 16.5}, "structure": {"cell": {"a": 8.554}, "sites": [["Hf", "4a", 0, 0, 0], ["Ti", "4b", 0.5, 0.5, 0.5], ["Ti", "24d", 0, 0.25, 0.25], ["N", "8c", 0.25, 0.25, 0.25], ["N", "24e", 0.254, 0, 0]], "relaxed_in": "r²SCAN", "starting_structure": "an ordered model of a disordered alloy, made by putting other elements into a structure from the Materials Project or the Crystallography Open Database and relaxing it with the learned potential PET-OMat"}, "ground_state": {"method": "r²SCAN", "program": "dft", "energy_above_hull_meV_per_atom": 19, "magnetic_order": "none"}, "notes_on_the_results": {"notes": ["Its heat of solution on N1 is 4.19 eV, counted from fcc Au (space group Fm-3m). That is for the growth of the host that favours the solute most, with a chemical potential, counted from the element at 0 K, of −2.92 eV for N, in equilibrium with solid HfN from OQMD and solid Ti₆N₅ from Alexandria. It would be 5.45 eV on N2, 5.63 eV on Ti2, 5.82 eV on Hf and 7.00 eV on Ti1, in the growth that favours each. So those differences aren't site preferences. In a growth in which the host is poorest in N, the Au prefers the site of N1 to that of Ti2 by 2.61 eV. In a growth in which the host is poorest in Ti, the Au prefers the site of N1 to that of Ti2 by 0.28 eV. In a growth in which the host is poorest in Hf, the Au prefers the site of N1 to that of Ti2 by 0.28 eV. At saturation the heat on N1 is 4.62 eV, with chemical potentials, counted from the elements at 0 K, of −0.44 eV for Au and −2.92 eV for N, in equilibrium with solid TiN from the Materials Project, solid HfAu₂ from the Materials Project and solid Ti₆N₅ from Alexandria. That heat depends on how stable solid Ti₆N₅ really is, for which only a predicted structure was used. The higher that is, the less dissolves.", "Relaxing moves the nearest atoms: 6 Ti by 0.29 Å outwards on average. By the cell's stress and the host's bulk modulus, each atom of Au would swell the crystal by 16.5 Å³, or 169% of a mean atom's volume. For the fixed cell's strain, 0.17 eV has been taken off its energy there. For so large a misfit, larger cells changed the heats by up to 0.2 eV in our tests. No moment was put on the solute."]}, "run_times": {"this_property": ["Choice of a supercell: 2 s on 16 vCPUs (Intel Xeon).", "r²SCAN single point, 3 runs (16 atoms, 1,080 k-points): 61 to 87 s each on 4 vCPUs (AMD EPYC), summing to 3.6 min.", "r²SCAN single point, 10 runs (96 atoms): from 81 s (3×3×3 k-mesh, spin-polarised) to 7.8 min (180 k-points) on 16 vCPUs (AMD EPYC), summing to 34 min.", "r²SCAN relaxation in a fixed cell, 10 runs (96 atoms, 3×3×3 k-mesh): from 53 s (5 steps) to 3.9 min (7 steps) on 16 vCPUs (AMD EPYC), summing to 17 min.", "Together these used 14 vCPU-hours.", "Its runs, timed or not, include those on the perfect crystal, but not any shared ones behind its elements' energies and its competing phases."]}}